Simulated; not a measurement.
{"formula": "LiAg2CeCl8", "space_group": "P2/m", "property": "effective masses", "method": {"name": "r²SCAN+rVV10 without spin–orbit coupling or phonons, as the bare bands' conductivity masses, averaged over each edge's carriers at 300 K", "program": "The DFT code and BoltzTraP2 26.3.1", "known_error": "Our tests don't cover masses that fail their checks, or that are from a gap under 0.1 eV."}, "notes": ["Values are capped at 50 mₑ. A heavier mass is only rough, and the interpolation's noise can make it far too light.", "The remaining notes are on the crystal's structure and ground state.", "r²SCAN leaves the 4f electron of trivalent Ce at the Fermi level, which can make an insulator a metal. A partly filled 4f shell has several states in r²SCAN, and a calculation can end in one that is up to 0.1 eV per atom above the lowest.", "r²SCAN+rVV10 can choose the wrong magnetic order, or give one to a crystal that really has none."], "caution": "Some of these results are doubtful; see the notes after them.", "structure": {"cell": {"a": 6.032, "b": 7.544, "c": 6.482, "beta": 94.12}, "sites": [["Li", "1a", 0, 0, 0], ["Ag", "2l", 0.5, 0.2298, 0.5], ["Ce", "1b", 0, 0.5, 0], ["Cl", "2m", 0.243, 0, 0.341], ["Cl", "2n", 0.2682, 0.5, 0.3535], ["Cl", "4o", 0.2353, 0.2463, 0.8528]], "relaxed_in": "r²SCAN+rVV10", "starting_structure": "a calculated one from the Alexandria database"}, "values": {"electron_mass_mₑ": null, "hole_mass_mₑ": null}, "ground_state": {"method": "r²SCAN+rVV10", "program": "dft", "energy_above_hull_meV_per_atom": 41, "magnetic_order": "ferromagnetic", "kind_of_order_is_decided_in_this_method": false}, "notes_on_the_results": {"notes": ["Carrier masses, by BoltzTraP2 on the DFT code's bands in r²SCAN+rVV10 without spin–orbit coupling, whose gap is 0.07 eV. They are averaged over the carriers in all of a band edge's valleys at 300 K, with one relaxation time. Below, k is in the reciprocal axes of the conventional cell. The figures in these notes are only a guide, and aren't given as values.", "Electrons, whose edge lies at the zone-boundary point k = (0.5, 0.5, 0): 4.21 mₑ at 4° from [101], 6.55 along b and 56 along [10−1], with a harmonic mean of 7.35. Their density-of-states mass, that of one band with both spins which would hold as many carriers as all their valleys do, is 5.78 mₑ. At the edge's own wavevector, the next band of its spin lies 0.40 eV higher. Among the states within 0.1 eV of the edge, that vertical distance falls to about 0.30 eV. The other spin's edge lies about 0.41 eV higher.", "Holes, whose edge lies at Γ: 0.62 mₑ along b, 11.7 at 17° from [101] and 36.8 at 13° from [10−1], with a harmonic mean of 1.75. Their density-of-states mass, that of one band with both spins which would hold as many carriers as all their valleys do, is 2.56 mₑ. At the edge's own wavevector, the next band of its spin lies 0.93 eV lower. Among the states within 0.1 eV of the edge, that vertical distance falls to about 0.55 eV. The other spin's edge lies about 0.23 eV lower.", "With a gap under 0.1 eV the masses are unsure, since a slight error in the levels could close it, or change a light mass greatly.", "The remaining notes are on the crystal's structure and ground state.", "The crystal's strongest bonds, judged by their lengths, formed layers before its relaxation, and now form a three-dimensional network.", "The magnetic order is undecided, since the lowest states are too close to rank with confidence.", "In r²SCAN+rVV10, a gap as narrow as this crystal's is often half the real one, or less."]}, "run_times": {"this_property": ["r²SCAN+rVV10 single point with band energies, 5 runs (12 atoms, 320 k-points, spin-polarised): from 23 s to 67 s (both of those: bands at 320 k-points) on 16 vCPUs, summing to 3.1 min.", "BoltzTraP2, band interpolation and Boltzmann transport (12 atoms, 6 bands, 567 irreducible k-points): 5 s on 4 vCPUs (AMD EPYC).", "Together these used 50 vCPU-minutes."]}}